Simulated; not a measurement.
{"formula": "C12H12N2O8U", "space_group": "P-1", "property": "Bader charges", "method": {"name": "r²SCAN+rVV10, with Bader's analysis of the density", "program": "our DFT code", "known_error": "In our tests on over 100 crystals, our DFT code's and VASP's mean charges of an element differed by 0.01 e in the median, and by about 0.3 e at most, in perchlorates, where our DFT code's match a calculation with all the electrons."}, "notes": ["Sites are numbered by element in the order of the structure's list, and are given only where an element's atoms differ by 0.05 e or more.", "A Bader charge is not an oxidation state: in a salt it's usually smaller, and in an alloy it also counts how the atoms share the space.", "Our own script averages the atoms' charges, and gives any maximum of the density on a bond between two like atoms of a non-metal or metalloid to those atoms.", "The values leave out spin–orbit coupling.", "The remaining notes are on the crystal's structure and ground state.", "In a crystal of molecules, the gap in r²SCAN+rVV10 was typically 35 to 45% narrower than by G₀W₀ in our tests.", "With spin–orbit coupling a gap in r²SCAN+rVV10 is usually too narrow, so it needn't be nearer the real one than the gap without."], "values": {"mean_charges_e": {"N": -1.32, "H": 0.28, "U": 3.09, "C": 0.46, "O": -1.16}, "charges_of_unlike_sites_e": {"H1": 0.11, "H2": 0.09, "H3": 0.1, "H4": 0.09, "H5": 0.63, "H6": 0.64, "C1": 1.69, "C2": -0.01, "C3": 0.57, "C4": -0.01, "C5": -0.03, "C6": 0.56, "O1": -1.23, "O2": -0.94, "O3": -1.23, "O4": -1.24}, "mean_basin_volumes_Å3": {"N": 15.2, "H": 4.5, "U": 14.4, "C": 8.9, "O": 16.5}}, "structure": {"cell": {"a": 5.521, "b": 7.062, "c": 9.684, "alpha": 105.22, "beta": 105.7, "gamma": 99.54}, "sites": [["N", "2i", 0.2515, 0.4541, 0.7202], ["H", "2i", 0.0609, 0.4599, 0.8762], ["H", "2i", 0.3505, 0.7748, 0.308], ["H", "2i", 0.3786, 0.912, 0.5836], ["H", "2i", 0.4124, 0.4266, 0.55], ["H", "2i", 0.4847, 0.2253, 0.9808], ["H", "2i", 0.4992, 0.6307, 0.8597], ["U", "1a", 0, 0, 0], ["C", "2i", 0.0151, 0.1619, 0.3063], ["C", "2i", 0.0176, 0.2434, 0.4642], ["C", "2i", 0.0425, 0.3968, 0.758], ["C", "2i", 0.1883, 0.7355, 0.3465], ["C", "2i", 0.2021, 0.8124, 0.4962], ["C", "2i", 0.2388, 0.378, 0.5762], ["O", "2i", 0.1801, 0.9741, 0.7905], ["O", "2i", 0.1935, 0.8326, 0.0492], ["O", "2i", 0.2067, 0.2262, 0.2678], ["O", "2i", 0.3771, 0.2686, 0.0412]], "relaxed_in": "r²SCAN+rVV10", "starting_structure": "a measured one from the Crystallography Open Database"}, "ground_state": {"method": "r²SCAN+rVV10", "program": "our DFT code", "energy_above_hull_meV_per_atom": 179, "magnetic_order": "none"}, "notes_on_the_results": {"notes": ["The remaining notes are on the crystal's structure and ground state.", "Its volume ends 8% smaller than in the measured structure from which it began. The calculation leaves out thermal and zero-point expansion."]}, "run_times": {"this_property": ["Our DFT code, r²SCAN+rVV10 single point with Bader charges (35 atoms, 140 k-points): 31 s on 16 vCPUs (AMD EPYC)."]}}